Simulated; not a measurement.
{"formula": "SrCaZnSbP", "space_group": "Cmc2_1", "property": "band gap under pressure", "method": {"name": "r²SCAN+rVV10, from cells of slightly less and more volume with the shape and atoms relaxed, at 0 K", "program": "dft", "known_error": "In our tests of r²SCAN on nine mostly stiff crystals without moments, the gap's dE/d ln V was on average 1.0 eV from the measured one and its dE/dP 7 meV per GPa, though a soft crystal's error per GPa can be many times that."}, "notes": ["The slopes leave out spin–orbit coupling, which can change them."], "caution": "The crystal's structure or ground state is in some doubt; see the notes after the results.", "structure": {"cell": {"a": 4.272, "b": 17.81, "c": 7.123}, "sites": [["Sr", "4a", 0, 0.0093, 0], ["Ca", "4a", 0, 0.1915, 0.2372], ["Zn", "4a", 0, 0.3642, 0.0627], ["Sb", "4a", 0, 0.1708, 0.7522], ["P", "4a", 0, 0.4225, 0.7712]], "relaxed_in": "r²SCAN+rVV10", "starting_structure": "a calculated one from the Open Quantum Materials Database"}, "values": {"gap_slope_with_pressure_meV_per_GPa": -33.1, "gap_slope_with_log_volume_eV": 1.44, "least_direct_gap_slope_with_log_volume_eV": 1.54, "hydrostatic_bulk_modulus_GPa": 43.6}, "ground_state": {"method": "r²SCAN+rVV10", "program": "dft", "energy_above_hull_meV_per_atom": 55, "band_gap_eV": 0.34, "band_gap_with_spin_orbit_eV": 0.31, "magnetic_order": "none"}, "notes_on_the_results": {"notes": ["With 1% less and more volume (steps of 0.01 in ln V), and the shape and atoms relaxed, the pressure changes by +0.44 and −0.43 GPa, which is a bulk modulus of 43.6 GPa. Each 1% of volume changes a by 0.21%, b by 0.31% and c by 0.48%.", "The r²SCAN+rVV10 gap changes by −14 meV when squeezed and by +14 meV when stretched, so dE/d ln V is 1.44 eV and dE/dP is −33.1 meV per GPa.", "The least direct gap changes by −15 meV when squeezed and by +15 meV when stretched, so its dE/d ln V is 1.54 eV and its dE/dP is −35.4 meV per GPa.", "The remaining notes are on the crystal's structure and ground state.", "In r²SCAN+rVV10, a gap as narrow as this crystal's is often half the real one, or less."]}, "run_times": {"this_property": ["r²SCAN+rVV10 relaxation in a fixed cell, 6 runs (10 atoms, 162 k-points): from 13 s (1 step) to 25 s (4 steps) on 16 vCPUs (AMD EPYC), summing to 1.8 min.", "r²SCAN+rVV10 single point with band energies, 3 runs (10 atoms, 120 k-points, bands at 28 k-points): 23 to 25 s each on 4 vCPUs (AMD EPYC), summing to 72 s.", "Together these used 34 vCPU-minutes."]}}